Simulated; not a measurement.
{"formula": "MnGaTaO6", "space_group": "P4_2nm", "property": "effective masses", "method": {"name": "r²SCAN+U without spin–orbit coupling or phonons, as the bare bands' conductivity masses, averaged over each edge's carriers at 300 K", "program": "The DFT code and BoltzTraP2 26.3.1", "known_error": "We have no test on magnets, whose masses depend strongly on the functional and the U."}, "notes": ["A carrier's mass is the harmonic mean over directions.", "The distance to the next band is the least at one k-point, among the states within 0.1 eV of the edge.", "The moments are held in their order, which a real crystal may have lost at 300 K. Another order, even of nearly the same energy, can halve or double a heavy mass.", "These masses can depend strongly on the U, and with the same U two codes differed by a quarter in one of our tests. Real carriers in such a crystal may hop as small polarons, which are left out.", "The remaining notes are on the crystal's structure and ground state.", "In our tests on oxides, the gap in r²SCAN with a U missed measured ones by 0.5 eV on average, and was about as often too wide as too narrow.", "r²SCAN+U can choose the wrong magnetic order, or give one to a crystal that really has none."], "caution": "Some of these results are doubtful; see the notes after them.", "structure": {"cell": {"a": 4.565, "c": 8.905}, "sites": [["Mn", "2a", 0, 0, 0], ["Ga", "2a", 0, 0, 0.3319], ["Ta", "2a", 0, 0, 0.6653], ["O", "4c", 0.1912, 0.1912, 0.1617], ["O", "4c", 0.1933, 0.1933, 0.8374], ["O", "4c", 0.2044, 0.2044, 0.5012]], "relaxed_in": "r²SCAN+U (U = 1.7 eV on Mn)", "starting_structure": "a calculated one from the Alexandria database"}, "values": {"electron_mass_mₑ": 1.0, "electron_masses_by_direction_mₑ": {"in the ab plane": 0.82, "along c": 1.9}, "electron_density_of_states_mass_mₑ": 1.0, "effective_density_of_conduction_states_at_300_K_per_cm3": 2.5e+19, "distance_to_the_next_conduction_band_of_its_spin_eV": 0.25, "hole_mass_mₑ": 1.7, "hole_masses_by_direction_mₑ": {"in the ab plane": 1.6, "along c": 2.0}, "hole_density_of_states_mass_mₑ": 1.7, "effective_density_of_valence_states_at_300_K_per_cm3": 5.7e+19, "distance_to_the_next_valence_band_of_its_spin_eV": 0.35}, "ground_state": {"method": "r²SCAN+U", "program": "dft", "energy_above_hull_meV_per_atom": 26, "magnetic_order": "antiferromagnetic"}, "notes_on_the_results": {"notes": ["The gap of these bands, 1.45 eV, is well under HSE06's, 2.56, but HSE06 can overstate the gaps of such compounds, so either may be the nearer.", "The magnetic cell is twice as large as the crystal's primitive cell. That folds the bands, so the next band can be the same one, brought from another wavevector."]}, "run_times": {"this_property": ["r²SCAN+U single point with band energies, 7 runs (36 atoms, 128 k-points, spin-polarised): from 25 s (bands at 1 k-point) to 4.3 min (bands at 320 k-points) on 16 vCPUs (AMD EPYC), summing to 12 min.", "BoltzTraP2, band interpolation and Boltzmann transport (36 atoms, 8 bands, 202 irreducible k-points): 6 s on 4 vCPUs (Intel Xeon).", "Together these used 3.2 vCPU-hours."]}}